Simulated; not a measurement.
{"formula": "Rh2MnSn", "space_group": "Fm-3m", "property": "relaxed structure and ground state", "method": {"name": "r²SCAN+rVV10", "program": "dft", "spin_orbit_shift_from": {"band gap": "r²SCAN+rVV10+SOC", "formation energy": "r²SCAN+rVV10+SOC"}, "in_general": "The crystal is relaxed with density functional theory in a plane-wave PAW code, using r²SCAN+rVV10, with spin. That is r²SCAN, a meta-GGA functional, with the nonlocal rVV10 term for dispersion forces. DFT starts from a learned potential's guess (PET-MAD or PET-OMat) where that lies near the starting structure, and from the starting structure too where the guess goes far. A few collinear magnetic orders are tried wherever a moment survives, and the relaxation keeps the starting symmetry unless such an order lowers it. All this is at 0 K, for perfectly ordered crystals, without zero-point energy, spin–orbit coupling or a Hubbard U.", "caveats": ["In our tests, without rVV10, r²SCAN made most magnetic metals' net moments too large, a few by over half. A weak moment can be several times too large, and even a large one may not be real."]}, "notes": ["In our tests, without rVV10, r²SCAN made most magnetic metals' net moments too large, a few by over half. A weak moment can be several times too large, and even a large one may not be real."], "structure": {"cell": {"a": 6.23}, "sites": [["Rh", "8c", 0.25, 0.25, 0.25], ["Mn", "4a", 0, 0, 0], ["Sn", "4b", 0.5, 0.5, 0.5]], "relaxed_in": "r²SCAN+rVV10", "starting_structure": "a measured one from the Crystallography Open Database", "before_relaxation": {"space_group": "Fm-3m", "cell": {"a": 6.242}, "sites": [["Rh", "8c", 0.25, 0.25, 0.25], ["Mn", "4a", 0, 0, 0], ["Sn", "4b", 0.5, 0.5, 0.5]]}}, "values": {"volume_Å3_per_atom": 15.11, "density_g_per_cm3": 10.42, "formation_energy_eV_per_atom": -0.617, "cohesive_energy_eV_per_atom": 5.26, "band_gap_eV": 0.0, "formation_energy_with_spin_orbit_eV_per_atom": -0.612, "band_gap_with_spin_orbit_eV": 0.0, "magnetic_order": "ferromagnetic", "net_spin_moment_μB_per_formula_unit": 5.02, "largest_atomic_spin_moment_μB": 3.99}, "measured": ["Measured at an unlisted temperature: a = 6.242 Å (Suits, Solid State Communications 18, 423, 1976; COD 1539535). The relaxed volume is 0.6% smaller."], "notes_on_the_results": {"notes": ["Relaxed Rh₂MnSn: space group Fm-3m, 4 atoms in the primitive cell, 15.11 Å³ per atom, 10.42 g/cm³", "Neighbours: Rh has 4 Sn at 2.70 Å, 4 Mn at 2.70 Å and 6 Rh at 3.12 Å. Mn has 8 Rh at 2.70 Å and 6 Sn at 3.12 Å. Sn has 8 Rh at 2.70 Å and 6 Mn at 3.12 Å.", "Formation energy: −0.617 eV per atom, from fcc Rh (space group Fm-3m), antiferromagnetic δ-Mn (space group Im-3m, lower in r²SCAN+rVV10 than its usual form) and grey Sn (space group Fd-3m).", "Magnetism: ferromagnetic, with a net moment of 5.02 μB per formula unit (μ₀M = 0.968 T). The moments within atomic spheres, whose radii are about 0.4 of each atom's shortest bond and so grow with it, are Rh 0.52, Mn 3.99 μB.", "This is the lowest state found from six collinear starts. On the structure relaxed from parallel spins, rougher runs with fewer k-points give the states these energies in meV per Mn, by the share of Mn–Mn pairs that are opposed: parallel, 0; 1/4 at 4.41 Å and half at 6.23 Å, +88; 2/3 at 4.41 Å and 1/3 at 6.23 Å, +117; half at 4.41 Å and all at 6.23 Å, +118. With each relaxed and with the full k-points, the best other state (2/3 at 4.41 Å and none at 6.23 Å) lies 59 meV per Mn higher. The list leaves out further states, from +123 up.", "Band gap (r²SCAN+rVV10): none, so it is a metal. The density of states at the Fermi level, averaged over about 0.1 eV, is 0.29 per eV per atom. Its spin polarisation is 63%, in favour of the majority spin.", "In r²SCAN+rVV10 it is a metal with spin–orbit coupling and without it. The coupling raises the density of states at the Fermi level by 0.01 per eV per atom, to 0.30.", "Spin moments in μB with the coupling (and without it, on the same k-mesh), started from the ground state's own along c: Rh 0.52 (0.52), Mn 3.99 (4.00), net 5.01 (5.02) per formula unit. Orbital moments aren't counted.", "In r²SCAN+rVV10 the coupling raises the formation energy by 0.005 eV per atom, to −0.612."]}, "run_times": {"this_calculation": ["r²SCAN+rVV10 single point, 4 runs (spin-polarised): from 5 s (4 atoms, 8×8×8 k-mesh, light settings) to 11 s (8 atoms, 256 k-points, light settings) on 4 vCPUs (Intel Xeon), summing to 30 s.", "r²SCAN+rVV10 single point, 3 runs (spin-polarised): from 5 s (16 atoms, 128 k-points, light settings) to 7 s (8 atoms, 720 k-points) on 16 vCPUs (AMD EPYC), summing to 19 s.", "r²SCAN+rVV10 relaxation (4 atoms, 9×9×9 k-mesh, spin-polarised, 5 steps): 11 s on 4 vCPUs (Intel Xeon).", "r²SCAN+rVV10 relaxation, 4 runs (spin-polarised): from 7 s (8 atoms, 338 k-points, 5 steps) to 13 s (4 atoms, 15×15×15 k-mesh, 4 steps) on 16 vCPUs, summing to 39 s.", "r²SCAN+rVV10 single point (4 atoms, 8×8×8 k-mesh, spin-polarised, light settings): 10 s on 4 vCPUs (Intel Xeon).", "r²SCAN+rVV10 single point with band energies (4 atoms, 15×15×15 k-mesh, bands at 132 k-points, spin-polarised): 16 s on 4 vCPUs (Intel Xeon).", "r²SCAN+rVV10 single point with density of states (4 atoms, 13×13×13 k-mesh, spin-polarised): 10 s on 4 vCPUs (Intel Xeon).", "r²SCAN+rVV10+SOC single point with density of states (4 atoms, 13×13×13 k-mesh): 37 s on 16 vCPUs (AMD EPYC).", "Together these used 30 vCPU-minutes."]}}